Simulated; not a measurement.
{"formula": "Ag2GaSbSe4", "space_group": "I-4", "property": "electronic permittivity and Born charges", "method": {"name": "HSE06 perturbation theory, with the ions held, on the structure from r²SCAN+rVV10", "program": "dft", "known_error": "In our tests of HSE06 on 19 crystals without moments, the electronic permittivity was typically 2% from the measured one, and at worst 35% too low."}, "notes": ["The indices and the reflectance, at normal incidence, hold well below the gap and above the vibrations, and the polarisability is by Clausius and Mossotti's relation. A single permittivity is a mean over directions, and the single index and the reflectance follow from the mean electronic permittivity. The principal indices are listed lowest first, and the birefringence is their spread.", "Tensors have x along a and y in the plane of a and b, and a Born tensor is that of the atom at its site's listed position, with a row for each direction of the field. An element's sites are numbered in the structure's order.", "The structure's stability wasn't tested in HSE06.", "The values leave out spin–orbit coupling.", "The remaining notes are on the crystal's structure and ground state.", "r²SCAN+rVV10 puts Cu's and Ag's filled d levels too high, so such a compound's gap is typically 0.6 to 1.1 eV too narrow, and can close."], "caution": "Some of these results are doubtful; see the notes after them.", "values": {"electronic_permittivity": 8.43, "refractive_index": 2.9, "principal_refractive_indices": [2.882, 2.882, 2.948], "birefringence": 0.065, "reflectance_below_the_gap": 0.238, "electronic_polarisability_Å3_per_formula_unit": 37.3, "electronic_permittivity_tensor": [[8.31, 0, 0], [0, 8.31, 0], [0, 0, 8.69]], "born_charges_e": [{"site": "Ag1", "mean": 1.17, "tensor": [[1.22, -0.14, 0], [0.14, 1.22, 0], [0, 0, 1.05]]}, {"site": "Ag2", "mean": 1.13, "tensor": [[1.26, -0.05, 0], [0.05, 1.26, 0], [0, 0, 0.87]]}, {"site": "Ga", "mean": 2.83, "tensor": [[2.42, 1.11, 0], [-1.11, 2.42, 0], [0, 0, 3.65]]}, {"site": "Sb", "mean": 3.29, "tensor": [[2.96, -0.23, 0], [0.23, 2.96, 0], [0, 0, 3.95]]}, {"site": "Se", "mean": -2.1, "tensor": [[-2.42, 0.23, 1.6], [0.58, -1.52, -0.42], [1.35, -0.25, -2.38]]}]}, "structure": {"cell": {"a": 6.054, "c": 11.974}, "sites": [["Ag", "2a", 0, 0, 0], ["Ag", "2c", 0, 0.5, 0.25], ["Ga", "2b", 0, 0, 0.5], ["Sb", "2d", 0, 0.5, 0.75], ["Se", "8g", 0.2224, 0.2441, 0.3869]], "relaxed_in": "r²SCAN+rVV10", "starting_structure": "a calculated one from the Alexandria database"}, "ground_state": {"method": "r²SCAN+rVV10", "program": "dft", "energy_above_hull_meV_per_atom": 125, "magnetic_order": "none"}, "notes_on_the_results": {"notes": ["Where the gap without exact exchange is narrow or closed, as it is here, HSE06's electronic permittivity can be far off."]}, "run_times": {"this_property": ["HSE06 single point (8 atoms, 36 k-points): 22 s on 16 vCPUs (Intel Xeon).", "HSE06 DFPT permittivity and Born charges with their ground state (8 atoms, 36 k-points, further k-points of its own for the field's response): 77 s on 16 vCPUs (AMD EPYC).", "Together these used 26 vCPU-minutes."]}}